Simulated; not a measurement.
{"material": "amorphous Nb₄₃Ta₃₀Ti₂₇ oxide", "nominal_atomic_percent": {"Nb": 12.78, "O": 70.28, "Ta": 8.92, "Ti": 8.02}, "how_its_cells_were_made": "The learned potential PET-MAD-S 1.6 cooled 6 melts of about 101 atoms (starting temperature 3900 to 4500 K) at 87 to 99 K/ps, with its pressure corrected to DFT's, to 45% of their starting temperature, and then to 300 K in a few ps. VASP, in r²SCAN+rVV10 without spin, then relaxed each glass's atoms and volume at 0 K. Springs kept the hot anions from pairing. So fast a quench leaves more disorder than a real glass has, and the composition may really crystallise or unmix.", "cell": "Number 2 of 6. One cell's values scatter about the glass's.", "atoms_in_the_cell": {"Nb": 13, "O": 71, "Ta": 9, "Ti": 8}, "structure": {"method": "A learned potential's quench, last relaxed in r²SCAN+rVV10 by our DFT code.", "cubic_cell_side_angstrom": 11.297, "positions_angstrom": {"Nb": [[10.64, 2.95, 8.96], [2.52, 4.53, 1.07], [9.97, 9.76, 6.86], [9.98, 3.63, 2.96], [6.78, 2.35, 4.57], [0.54, 8.96, 4.49], [6.85, 10.7, 3.05], [5.94, 1.72, 9.81], [1.91, 10.4, 7.42], [3.63, 8.85, 2.5], [1.15, 10.34, 1.07], [2.43, 2.31, 9.29], [7.97, 3.51, 7.55]], "O": [[6.55, 3.31, 8.68], [1.16, 5.92, 0.4], [2.91, 7.5, 10.51], [5.01, 7.12, 9.03], [5.23, 9.73, 3.13], [0.35, 6.84, 9.07], [10.45, 3.72, 10.58], [1.1, 9.49, 10.7], [10.8, 7.61, 0.55], [7.07, 2.55, 11.11], [2.09, 5.25, 5.95], [1.88, 3.27, 11.0], [0.0, 10.55, 7.95], [4.66, 6.22, 4.55], [6.38, 0.74, 8.26], [8.43, 10.68, 6.92], [0.7, 6.92, 4.36], [6.44, 9.25, 8.67], [4.26, 7.42, 1.6], [7.26, 5.09, 6.71], [8.67, 4.14, 1.41], [6.18, 7.45, 6.37], [0.97, 2.3, 5.76], [8.04, 6.58, 4.34], [0.45, 1.64, 9.81], [8.14, 2.56, 5.97], [10.58, 10.17, 1.37], [0.35, 3.56, 1.81], [2.32, 1.23, 3.45], [8.88, 6.18, 9.92], [9.79, 1.72, 0.9], [3.59, 7.41, 6.59], [1.02, 10.41, 3.32], [6.36, 5.79, 11.22], [10.78, 1.91, 3.6], [6.29, 4.12, 4.47], [2.71, 8.42, 4.17], [1.61, 8.34, 1.85], [4.14, 2.09, 10.16], [3.37, 9.43, 8.07], [10.19, 6.25, 6.46], [3.13, 10.26, 1.41], [10.36, 5.65, 2.71], [2.08, 5.61, 2.66], [9.89, 4.43, 4.63], [7.36, 0.49, 1.64], [8.25, 2.52, 3.17], [8.08, 9.37, 2.69], [7.38, 0.14, 4.65], [3.55, 3.1, 5.02], [1.05, 8.87, 6.31], [10.47, 8.08, 3.04], [6.05, 0.06, 10.7], [5.72, 8.59, 11.24], [1.07, 3.45, 8.12], [9.61, 4.5, 8.09], [1.18, 0.87, 0.88], [8.35, 7.01, 1.3], [5.51, 1.49, 3.27], [5.42, 10.01, 6.39], [9.46, 8.29, 8.02], [9.09, 2.07, 8.44], [3.46, 3.12, 7.85], [2.39, 0.63, 8.57], [8.47, 9.41, 11.06], [5.74, 1.56, 5.92], [3.58, 3.33, 2.08], [3.84, 5.22, 0.07], [2.18, 11.26, 5.87], [10.88, 10.77, 5.25], [9.97, 8.46, 5.34]], "Ta": [[2.31, 3.49, 6.38], [6.49, 5.99, 5.23], [9.32, 8.73, 1.29], [9.97, 6.51, 4.62], [0.57, 6.73, 2.12], [9.97, 6.52, 8.4], [4.79, 6.93, 10.9], [0.74, 0.87, 4.48], [5.01, 8.44, 7.57]], "Ti": [[6.58, 0.01, 6.6], [3.8, 2.2, 3.45], [6.77, 9.71, 10.36], [3.0, 6.72, 5.13], [0.16, 2.36, 0.4], [8.11, 5.63, 0.26], [8.1, 2.15, 1.25], [1.16, 7.58, 10.62]]}}, "density": {"method": "The volume that VASP's r²SCAN+rVV10 gave after the learned potential's quench.", "known_error": "It was 4% from the measured density (root mean square) in 45 oxide glasses and dense films.", "g_per_cm3": 5.02}, "thermal_conductivity": {"method": "Calculated by the harmonic theory of Allen and Feldman, in r²SCAN+rVV10 without spin, by our plane-wave PAW DFT code. That relaxed the cell's atoms again at its volume, to 0.003 eV/Å, and found its force constants by perturbation theory, at 500 eV and Γ. They were interpolated to 4×4×4 wavevectors, with the long-ranged forces of the Born charges. A mode's diffusivity sums its couplings to the others by the heat flux, and we gave that sum's delta function a Gaussian's standard deviation of 1.1 meV, which is four spacings of the lower half of the modes. The modes have Bose–Einstein statistics, and the structure is frozen at every temperature. Anharmonicity, the long free paths of sound waves, any electrons' heat and a film's interfaces are left out.", "known_error": "It usually reads low, and it failed its check on films. For about 55 bulk oxide glasses at room temperature, it gave a median 0.8 of the measured value, and 0.65 to 1.1 for eight in ten. About a quarter of those were measured as diffusivities, which we multiplied by our own heat capacities. For 19 oxide and nitride films the median was 0.8 too, but that range was 0.5 to 1.6, and it predicted the changes between one laboratory's films no better than assuming none. In–Zn and In–Ga–Zn oxides read 0.45 to 0.75, and no oxide of Hf or Zr could be checked. Other temperatures are nearly unchecked, and the cold values can be much lower still, as Si₃N₄'s was at 100 K.", "at_300_k_w_per_m_k": 0.724, "along_x_y_and_z_at_300_k_w_per_m_k": [0.744, 0.74, 0.688], "by_temperature_w_per_m_k": {"100 K": 0.375, "150 K": 0.51, "200 K": 0.605, "250 K": 0.674, "300 K": 0.724, "400 K": 0.79, "500 K": 0.828, "600 K": 0.852}}, "dielectric_response": {"method": "Perturbation theory in r²SCAN+rVV10 by our DFT code, on a shifted 2×2×2 mesh, with the ions' part from the harmonic modes at Γ. One soft mode can dominate that part in a cell.", "known_error": "These weren't themselves checked against measurements. In 356 oxide cells both constants were a median 2% above those of a method in VASP, whose static constant erred by about 25% against measured oxides. That one was 1.6 to 1.8 times too high for five of nine films with much La or Zr, and only 0.4 to 0.6 of the four highest measured constants, those of Nb₂O₅, SrTa₂O₆, LaLuO₃ and a bismuth borate.", "electronic_dielectric_constant": 4.46, "static_dielectric_constant": 18.6, "mean_born_charges_e": {"Nb": 6.01, "O": -2.51, "Ta": 6.61, "Ti": 5.1}}, "run_times": ["r²SCAN+rVV10 relaxation, perturbation theory with a field and Allen–Feldman sums in our DFT code (101 atoms): 657 s on 16 vCPUs (AMD EPYC)."]}